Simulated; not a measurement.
{"material": "amorphous Al₅₄Y₃₁Si₁₅ oxide", "nominal_atomic_percent": {"Al": 20.97, "O": 61.17, "Si": 5.83, "Y": 12.04}, "how_its_cells_were_made": "The learned potential PET-MAD-S 1.6 cooled 6 melts of about 101 atoms (starting temperature 3400 to 3900 K) at 74 to 86 K/ps, with its pressure corrected to DFT's, to 45% of their starting temperature, and then to 300 K in a few ps. VASP, in r²SCAN+rVV10 without spin, then relaxed each glass's atoms and volume at 0 K. Springs kept the hot anions from pairing. So fast a quench leaves more disorder than a real glass has, and the composition may really crystallise or unmix.", "cells": 6, "density": {"method": "The volume that VASP's r²SCAN+rVV10 gave after the learned potential's quench.", "known_error": "It was 4% from the measured density (root mean square) in 45 oxide glasses and dense films.", "g_per_cm3": 3.77}, "thermal_conductivity": {"method": "Calculated by the harmonic theory of Allen and Feldman, in r²SCAN+rVV10 without spin, by our plane-wave PAW DFT code. That relaxed each cell's atoms again at its volume, to 0.003 eV/Å, and found its force constants by perturbation theory, at 500 eV and Γ. They were interpolated to 4×4×4 wavevectors, with the long-ranged forces of the Born charges. A mode's diffusivity sums its couplings to the others by the heat flux, and we gave that sum's delta function a Gaussian's standard deviation of 1.3 to 1.4 meV, which is four spacings of the lower half of the modes. The modes have Bose–Einstein statistics, and the structure is frozen at every temperature. Anharmonicity, the long free paths of sound waves, any electrons' heat and a film's interfaces are left out.", "known_error": "It usually reads low, and it failed its check on films. For about 55 bulk oxide glasses at room temperature, it gave a median 0.8 of the measured value, and 0.65 to 1.1 for eight in ten. About a quarter of those were measured as diffusivities, which we multiplied by our own heat capacities. For 19 oxide and nitride films the median was 0.8 too, but that range was 0.5 to 1.6, and it predicted the changes between one laboratory's films no better than assuming none. In–Zn and In–Ga–Zn oxides read 0.45 to 0.75, and no oxide of Hf or Zr could be checked. Other temperatures are nearly unchecked, and the cold values can be much lower still, as Si₃N₄'s was at 100 K.", "numerical_tests": "In tests on three to fourteen oxide cells each, other k-points, a higher cutoff or HSE06 moved the value at 300 K by under 2%. Twice the atoms moved Al₂O₃'s by 2%, and SiO₂'s by −1 ± 8%. VASP's force constants, with our own sum, agreed within 3% in two cells.", "cautions": ["Some of these results are doubtful; see the notes after them."], "at_300_k_w_per_m_k": 0.984, "its_standard_error_over_the_cells": 0.01, "by_cell_at_300_k_w_per_m_k": {"1": 0.972, "2": 1.03, "3": 0.963, "4": 0.99, "5": 0.981, "6": 0.968}, "thermal_diffusivity_at_300_k_mm2_per_s": 0.429, "by_temperature_w_per_m_k": {"100 K": 0.454, "150 K": 0.656, "200 K": 0.803, "250 K": 0.908, "300 K": 0.984, "400 K": 1.08, "500 K": 1.14, "600 K": 1.17}, "notes_on_the_results": {"cautions": ["In cell 4, some interpolated modes away from Γ are imaginary, and are left out."]}}, "minimum_thermal_conductivity": {"method": "Cahill and Pohl's formula, for comparison, with the speeds of sound from Voigt's averages of VASP's r²SCAN+rVV10 elastic constants. For those a learned potential proposed how the ions follow a strain.", "known_error": "For about 75 oxides and nitrides, the value at 300 K was a median 1.0 times the measured one, and 0.7 to 1.6 for eight in ten. Such cells' Young's moduli average about a fifth under the measured ones, so the speeds are probably a tenth low.", "longitudinal_and_transverse_speeds_km_per_s": [6.55, 3.57], "at_300_k_w_per_m_k": 1.2, "at_high_temperature_w_per_m_k": 1.4}, "thermodynamics": {"method": "Our harmonic sums over the same r²SCAN+rVV10 modes of our DFT code, at constant volume.", "known_error": "They weren't checked against measurements. They leave out anharmonicity, expansion, the glass transition and the configurational entropy.", "heat_capacity_j_per_g_k": {"100 K": 0.215, "150 K": 0.346, "200 K": 0.455, "250 K": 0.542, "300 K": 0.61, "400 K": 0.703, "500 K": 0.761, "600 K": 0.797}, "vibrational_entropy_at_300_k_j_per_k_and_mole_of_atoms": 15.9, "zero_point_energy_mev_per_atom": 84.1}, "vibrations": {"method": "Our sums over the same harmonic r²SCAN+rVV10 modes and Allen–Feldman diffusivities of our DFT code, with the cells pooled. A participation ratio is 1 where all atoms share a mode's energy equally.", "known_error": "They weren't checked against measurements. In four cells of various glasses, VASP's wavenumbers agreed within about 5 cm⁻¹ (root mean square). So small a cell describes the lowest band poorly, and overstates a localised mode's participation ratio.", "columns": ["per cent of the modes", "their mean diffusivity in mm²/s", "per cent of the conductivity at 300 K", "their mean participation ratio at Γ", "per cent of the infrared intensity at Γ, by the Born charges of every cell"], "by_wavenumber_per_cm": {"0 to 100": [4.8, 0.858, 14.1, 0.22, 0.7], "100 to 200": [14.7, 0.555, 26.8, 0.34, 4.2], "200 to 300": [15.4, 0.444, 21.0, 0.45, 7.6], "300 to 400": [14.2, 0.396, 15.4, 0.44, 10.6], "400 to 500": [12.4, 0.341, 10.1, 0.42, 13.3], "500 to 600": [9.8, 0.299, 5.9, 0.35, 12.1], "600 to 700": [8.2, 0.248, 3.3, 0.28, 12.9], "700 to 800": [7.0, 0.19, 1.7, 0.21, 11.6], "800 to 900": [6.3, 0.17, 1.1, 0.14, 13.3], "900 to 1000": [4.3, 0.14, 0.5, 0.1, 6.7], "1000 to 1100": [2.4, 0.13, 0.2, 0.06, 5.9], "1100 to 1200": [0.3, 0.06, 0.0, 0.03, 1.1]}}, "dielectric_response": {"method": "Perturbation theory in r²SCAN+rVV10 by our DFT code, on a shifted 2×2×2 mesh, with the ions' part from the harmonic modes at Γ. One soft mode can dominate that part in a cell, so these are medians over every cell.", "known_error": "These weren't themselves checked against measurements. In 356 oxide cells both constants were a median 2% above those of a method in VASP, whose static constant erred by about 25% against measured oxides. That one was 1.6 to 1.8 times too high for five of nine films with much La or Zr, and only 0.4 to 0.6 of the four highest measured constants, those of Nb₂O₅, SrTa₂O₆, LaLuO₃ and a bismuth borate.", "electronic_dielectric_constant": 3.06, "static_dielectric_constant": 10.4, "mean_born_charges_e": {"Al": 2.74, "O": -1.95, "Si": 3.16, "Y": 3.62}}, "run_times": ["r²SCAN+rVV10 relaxation, perturbation theory with a field and Allen–Feldman sums in our DFT code, 6 runs (98 to 103 atoms): 352 to 418 s each on 16 vCPUs (AMD EPYC)."]}